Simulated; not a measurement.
{"formula": "RhNb3S6", "space_group": "P-1", "property": "plasma frequency and Fermi velocity", "method": {"name": "r²SCAN", "program": "The DFT code and BoltzTraP2 26.3.1", "known_error": "In our tests on 28 metals, its plasma frequencies missed the measured ones by 13% in the median and were mostly too high, most of all in the magnets Fe and FeSn, at 1.7 and 2.6 times the measured."}, "notes": ["BoltzTraP2 interpolated the bands from 1796 irreducible k-points. The sums over the Fermi surface are at 300 K, without spin–orbit coupling. The plasma frequency is Drude's, unscreened. All electrons are taken to have one mean free path λ, which isn't calculated. Correlations that make electrons heavier are left out."], "caution": "Some of these results are doubtful; see the notes after them.", "structure": {"cell": {"a": 5.86, "b": 5.934, "c": 6.752, "alpha": 89.61, "beta": 65.05, "gamma": 60.37}, "sites": [["Rh", "1a", 0, 0, 0], ["Nb", "1g", 0, 0.5, 0.5], ["Nb", "2i", 0.3776, 0.7775, 0.4853], ["S", "2i", 0.1635, 0.2406, 0.755], ["S", "2i", 0.155, 0.0835, 0.2554], ["S", "2i", 0.4983, 0.5896, 0.7765]], "relaxed_in": "r²SCAN", "starting_structure": "a calculated one from the Alexandria database"}, "values": {"plasma_frequency_eV": 1.38, "rms_fermi_velocity_1e5_m_per_s": 2.38, "resistivity_times_mean_free_path_1e-16_ohm_m2": 65.7, "lowest_plasma_frequency_eV": 1.11, "highest_plasma_frequency_eV": 1.69, "resistivity_times_mean_free_path_along_best_axis_1e-16_ohm_m2": 46.4, "resistivity_times_mean_free_path_along_worst_axis_1e-16_ohm_m2": 95.0}, "ground_state": {"method": "r²SCAN", "program": "dft", "energy_above_hull_meV_per_atom": 90, "magnetic_order": "none"}, "notes_on_the_results": {"notes": ["The plasma frequency is 1.69 eV at 16° from [1−11], 1.28 at 11° from [11−1] and 1.11 at 19° from [1−1−1], with a root mean square of 1.38. On their own k-mesh, these sums have 0.23 states per eV and atom at the Fermi level.", "The resistivity times λ is 46.4 × 10⁻¹⁶ Ω m² at 13° from [1−11], 73.4 at 12° from [11−1] and 95.0 at 15° from [1−1−1], with a harmonic mean of 65.7.", "In this method it has few carriers, whose number rests on a slight overlap of the bands, so these figures are only rough.", "The remaining notes are on the crystal's structure and ground state.", "The crystal lies 90 meV per atom above another structure of this formula, one built by analogy with a form of CoNb₃S₆, in space group P6_322."]}, "run_times": {"this_property": ["r²SCAN single point with band energies, 5 runs (10 atoms, 294 k-points): from 13 s (bands at 226 k-points) to 47 s (bands at 1,796 k-points) on 16 vCPUs (Intel Xeon), summing to 2.4 min.", "BoltzTraP2, band interpolation and Boltzmann transport, 3 runs (10 atoms, 4 bands): from 2 s (226 irreducible k-points) to 12 s (1,796 irreducible k-points) on 4 vCPUs (AMD EPYC), summing to 17 s.", "Together these used 39 vCPU-minutes."]}}